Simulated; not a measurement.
{"formula": "Ni1.5Fe1.5P", "space_group": "I-4", "property": "random alloy", "of": {"alloy": "(Ni1-xFex)3P", "x": 0.5}, "method": {"name": "r²SCAN on a special quasirandom cell of 64 atoms, at 0 K and without the entropy of mixing", "program": "The DFT code, and icet 4.0 for the arrangement", "known_error": "We have no test on such alloys, and in our tests on eight alloys of two metals, the mixing energy missed the measured or fitted one by 17 meV per atom on average, and by 48 in Cu–Au."}, "notes": ["In our tests on metals, r²SCAN made strong magnets' moments 14% too large on average, and gave moments to many that have no magnetic order, which can also shift a mixing energy.", "Without a U, r²SCAN's gap in a compound with moments on an open d shell can be several times too narrow, or missing.", "Ni is spread evenly over 3 kinds of site, though real atoms may prefer one.", "r²SCAN puts the magnetic metals Cr, Fe and Co too low in energy beside many of their compounds, so one that has been made can seem unstable, most of all where that element is among its competing phases. In our tests, the formation energies of CoSb, Co₂P, Zr₂Co, HfCo₂, FeGe, FeSi and Cr₃Si lay about 0.1 to 0.2 eV per atom above measured ones, but those of Pt's alloys with Cr or Fe (CrPt₃, FePt, FePt₃ and Fe₃Pt) lay about as far below."], "values": {"mixing_energy_meV_per_atom": 24.2, "interaction_parameter_eV_per_shared_site": 0.129, "formation_energy_eV_per_atom": -0.327, "net_spin_moment_μB_per_atom": 0.96, "mean_sizes_of_spin_moments_in_atomic_spheres_μB": {"Ni": 0.19, "Fe": 2.46}, "density_g_per_cm3": 7.58, "volume_Å3_per_atom": 11.1, "volume_above_vegards_law_percent": 0.9}, "structure": {"cell": {"a": 8.977, "c": 4.408}, "sites": [[{"Ni": 0.5, "Fe": 0.5}, "8g", 0.031, 0.1388, 0.2336], [{"Ni": 0.5, "Fe": 0.5}, "8g", 0.0797, 0.6074, 0.0173], [{"Ni": 0.5, "Fe": 0.5}, "8g", 0.1704, 0.719, 0.498], ["P", "8g", 0.0455, 0.2103, 0.7361]], "relaxed_in": "r²SCAN", "starting_structure": "one between the relaxed Ni3P and Fe3P, both begun in the structure of Ni3P, which is a measured one from the Crystallography Open Database"}, "ground_state": {"method": "r²SCAN", "program": "dft", "energy_above_hull_meV_per_atom": 42}, "notes_on_the_results": {"notes": ["Among measured and predicted phases the hull is of Fe4Ni5P3 (P1) and Fe3P (I-4), and lies 18 meV per atom below the end members in this structure, from which the mixing energy is taken.", "The mixing energy takes the end members on the cell's own k-points, and would be 24.2 meV per atom with them on their usual meshes. In our tests on small cells of metals, the k-points left errors of up to 4 meV per atom in the mixing energy.", "The cell's spins were started in the ferromagnetic order that was found for Fe3P. No other start was tried, so a lower state may exist, and a real alloy's spins may be disordered. The mixing energy is taken from each end member's own lowest state, which for Ni3P has no moments.", "The structure is the supercell's average, in Ni3P's symmetry, and the atoms lie up to 0.12 Å from its sites. A learned potential took the relaxation's first steps, and DFT finished it.", "The formation energy is relative to ferromagnetic fcc Ni, ferromagnetic bcc Fe and black P (measured enthalpies usually start from red P or else from white P, which lies higher).", "Another structure of this formula, one from the Materials Project in space group C2, lies 39 meV per atom below the crystal. That structure has a formation energy of −0.366 eV per atom and 11.2 Å³ per atom, and is listed with 16 atoms in its primitive cell. On its own mesh of k-points, that structure's gap is zero in r²SCAN (a full calculation may find another magnetic order, and a gap that differs by about 1 eV)."]}, "run_times": {"this_property": ["r²SCAN single point, 9 runs (16 atoms): from 16 s (192 k-points, light settings) to 3.5 min (648 k-points) on 4 vCPUs, summing to 10 min.", "r²SCAN single point, 2 runs (32 atoms, spin-polarised, light settings): 26 s (90 k-points) and 97 s (96 k-points) on 16 vCPUs.", "r²SCAN single point (32 atoms, 96 k-points, spin-polarised, light settings): 5 s on one H100 GPU.", "r²SCAN relaxation (16 atoms, 320 k-points, 5 steps): 30 s on 16 vCPUs (AMD EPYC).", "r²SCAN single point with band energies (16 atoms, 320 k-points, bands at 193 k-points): 19 s on 16 vCPUs (AMD EPYC).", "The learned potential PET-OMat, first guess at the structure, which DFT may not use (16 atoms): 10 s on 4 vCPUs (AMD EPYC).", "r²SCAN single point, 3 runs: from 15 s (16 atoms, 180 k-points, light settings) to 43 s (32 atoms, 24 k-points, spin-polarised) on 4 vCPUs (AMD EPYC), summing to 75 s.", "r²SCAN single point, 28 runs: from 10 s (16 atoms, 180 k-points, spin-polarised, light settings) to 8.8 min (64 atoms, 144 k-points, spin-polarised) on 16 vCPUs (AMD EPYC), summing to 19 min.", "r²SCAN relaxation, 5 runs (spin-polarised): from 47 s (16 atoms, 192 k-points, 10 steps) to 10 min (64 atoms, 60 k-points, 6 steps) on 16 vCPUs (AMD EPYC), summing to 16 min.", "r²SCAN single point with band energies (16 atoms, 648 k-points, bands at 193 k-points, spin-polarised): 60 s on 16 vCPUs (AMD EPYC).", "The learned potential PET-OMat, relaxations of the shaken end members, with the choice of their supercell (64 atoms): 28 s on 4 vCPUs (AMD EPYC).", "icet and the learned potential PET-OMat, search for a special quasirandom structure, and its relaxation to start DFT from (64 atoms): 43 s on 4 vCPUs (AMD EPYC).", "Together these used 11 vCPU-hours and 5 s of an H100.", "Its runs, timed or not, include those on its pure end members."]}}